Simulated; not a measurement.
{"formula": "BaLa2Co3O9", "space_group": "P-1", "property": "electric field gradients and quadrupole couplings", "method": {"name": "r²SCAN+U (U = 2.3 eV on Co)", "program": "dft", "known_error": "In our tests on 74 crystals, none a known magnet or with a U, 83 quadrupole couplings lay typically 10% from the measured ones, but small ones can be far off, and in four salts with nearly degenerate d orbitals Fe's Mössbauer splittings were mostly 1.6 to 3 times too large."}, "notes": ["The gradients are for atoms at rest. Vzz is the tensor's principal value of largest size. A coupling is the size of eQVzz/h, for the isotope's tabulated quadrupole moment Q (Stone, IAEA, INDC(NDS)-0833, 2021). A site's number counts its element's sites in the structure's order.", "The gradients are those of the magnetic state, whose order, uneven filling of the orbitals or slight distortion can give a site a gradient or an asymmetry that the structure's symmetry forbids. Where it makes a site's atoms differ, the largest is given. An NQR line leaves out the hyperfine field of that order, which would split it.", "The remaining notes are on the crystal's structure and ground state.", "In our tests on oxides, the gap in r²SCAN with a U missed measured ones by 0.5 eV on average, and was about as often too wide as too narrow.", "r²SCAN+U can choose the wrong magnetic order, or give one to a crystal that really has none."], "caution": "The crystal's structure or ground state is in some doubt; see the notes after the results.", "structure": {"cell": {"a": 5.485, "b": 5.559, "c": 13.53, "alpha": 89.11, "beta": 89.93, "gamma": 60.63}, "sites": [["Ba", "2i", -0.0024, 0.0059, 0.2485], ["La", "2i", 0.3382, 0.3236, 0.5811], ["La", "2i", 0.3356, 0.3325, 0.0788], ["Co", "1a", 0, 0, 0], ["Co", "1b", 0, 0, 0.5], ["Co", "2i", 0.3355, 0.3285, 0.831], ["Co", "2i", 0.3346, 0.334, 0.3278], ["O", "2i", -0.0113, 0.4926, 0.264], ["O", "2i", 0.1198, 0.2163, 0.9151], ["O", "2i", 0.1145, 0.6958, 0.4251], ["O", "2i", 0.195, 0.6685, 0.9278], ["O", "2i", 0.2257, 0.1203, 0.431], ["O", "2i", 0.3374, 0.8864, 0.0697], ["O", "2i", 0.363, 0.7526, 0.5859], ["O", "2i", 0.492, 0.9996, 0.7501], ["O", "2i", 0.4758, 0.5176, 0.2327]], "relaxed_in": "r²SCAN+U (U = 2.3 eV on Co)", "starting_structure": "a calculated one from the Alexandria database"}, "values": {"sites": {"Ba": {"Vzz_1e21_V_per_m2": 6.3, "asymmetry": 0.25, "isotope": "137Ba", "quadrupole_coupling_size_MHz": 35.9, "highest_NQR_line_MHz": 18.1}, "La1": {"Vzz_1e21_V_per_m2": 7.85, "asymmetry": 0.78, "isotope": "139La", "quadrupole_coupling_size_MHz": 39.1, "highest_NQR_line_MHz": 7.83}, "La2": {"Vzz_1e21_V_per_m2": -5.81, "asymmetry": 0.75, "isotope": "139La", "quadrupole_coupling_size_MHz": 29.0, "highest_NQR_line_MHz": 5.83}, "Co1": {"Vzz_1e21_V_per_m2": -14.8, "asymmetry": 0.03, "Vzz_axis": "towards a neighbouring O", "isotope": "59Co", "quadrupole_coupling_size_MHz": 150, "highest_NQR_line_MHz": 32.1}, "Co2": {"Vzz_1e21_V_per_m2": 14.1, "asymmetry": 0.16, "Vzz_axis": "at 18° to its shortest bond (to O)", "isotope": "59Co", "quadrupole_coupling_size_MHz": 143, "highest_NQR_line_MHz": 30.6}, "Co3": {"Vzz_1e21_V_per_m2": 13.3, "asymmetry": 0.11, "Vzz_axis": "towards a neighbouring O", "isotope": "59Co", "quadrupole_coupling_size_MHz": 135, "highest_NQR_line_MHz": 28.8}, "Co4": {"Vzz_1e21_V_per_m2": 10.1, "asymmetry": 0.11, "Vzz_axis": "towards a neighbouring O", "isotope": "59Co", "quadrupole_coupling_size_MHz": 103, "highest_NQR_line_MHz": 22.0}, "O1": {"Vzz_1e21_V_per_m2": 6.78, "asymmetry": 0.37, "isotope": "17O", "quadrupole_coupling_size_MHz": 4.19, "highest_NQR_line_MHz": 1.23}, "O2": {"Vzz_1e21_V_per_m2": 10.5, "asymmetry": 0.13, "isotope": "17O", "quadrupole_coupling_size_MHz": 6.53, "highest_NQR_line_MHz": 1.95}, "O3": {"Vzz_1e21_V_per_m2": 9.11, "asymmetry": 0.09, "isotope": "17O", "quadrupole_coupling_size_MHz": 5.64, "highest_NQR_line_MHz": 1.69}, "O4": {"Vzz_1e21_V_per_m2": 11.0, "asymmetry": 0.28, "isotope": "17O", "quadrupole_coupling_size_MHz": 6.81, "highest_NQR_line_MHz": 2.01}, "O5": {"Vzz_1e21_V_per_m2": 9.6, "asymmetry": 0.07, "isotope": "17O", "quadrupole_coupling_size_MHz": 5.94, "highest_NQR_line_MHz": 1.78}, "O6": {"Vzz_1e21_V_per_m2": 10.4, "asymmetry": 0.1, "isotope": "17O", "quadrupole_coupling_size_MHz": 6.42, "highest_NQR_line_MHz": 1.92}, "O7": {"Vzz_1e21_V_per_m2": 6.3, "asymmetry": 0.17, "isotope": "17O", "quadrupole_coupling_size_MHz": 3.9, "highest_NQR_line_MHz": 1.16}, "O8": {"Vzz_1e21_V_per_m2": 8.14, "asymmetry": 0.24, "isotope": "17O", "quadrupole_coupling_size_MHz": 5.04, "highest_NQR_line_MHz": 1.49}, "O9": {"Vzz_1e21_V_per_m2": 7.68, "asymmetry": 0.34, "isotope": "17O", "quadrupole_coupling_size_MHz": 4.75, "highest_NQR_line_MHz": 1.39}}}, "ground_state": {"method": "r²SCAN+U", "program": "dft", "energy_above_hull_meV_per_atom": 37, "magnetic_order": "ferrimagnetic", "kind_of_order_is_decided_in_this_method": false}, "notes_on_the_results": {"notes": ["By Löwdin's projections, Co1's d orbitals hold 7.09 electrons, and dxy + dx²−y² − (dxz + dyz)/2 − dz² is −0.59, with z along the axis of Vzz; Co2's d orbitals hold 6.94 electrons, and dxy + dx²−y² − (dxz + dyz)/2 − dz² is +0.70, with z along the axis of Vzz; Co3's d orbitals hold 6.93 electrons, and dxy + dx²−y² − (dxz + dyz)/2 − dz² is +0.64, with z along the axis of Vzz. These counts move charge from anions to cations, so they compare only between sites with like neighbours, and to about 0.03 electron. A positive imbalance makes Vzz more positive, but uneven p orbitals, which aren't counted, often outweigh it.", "The remaining notes are on the crystal's structure and ground state.", "The electrons with a U may settle in several states, and this is the lowest that a search found in this cell."]}, "run_times": {"this_property": ["r²SCAN+U single point with electric field gradients (30 atoms, 140 k-points, spin-polarised): 5.0 min on 16 vCPUs (Intel Xeon).", "r²SCAN+U single point (30 atoms, 140 k-points, spin-polarised): 8.7 min on 16 vCPUs (Intel Xeon).", "Together these used 3.7 vCPU-hours."]}}